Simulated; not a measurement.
{"formula": "Rb2BaPuF8", "space_group": "I-4m2", "property": "relaxed structure and formation energy", "method": {"name": "r²SCAN+U (U = 1 eV on Pu)", "program": "dft", "known_error": "On 18 oxides and halides of Np and Pu in our tests, each left out of the fit of its elements' energies, it missed measured formation enthalpies by 0.04 eV per atom on average, but, partly against estimated enthalpies, it put some halides 0.05 to 0.27 too low."}, "notes": ["A learned potential took the relaxation's first steps, and DFT finished it. No distortion of lower symmetry was looked for, except any that an order of spins or orbitals brings, so the crystal may be unstable against one.", "The values with spin–orbit coupling rest on a further run, with no atom moved and the spins started along c. All the others leave it out.", "The hull is built from a list of measured and predicted phases of these elements, in the same method. Most of those were relaxed by a learned potential and then loosely by DFT, which in a few left the potential's cell as it was.", "The energies of the metals with a U, and of O₂, F₂ and Cl₂, each have a shift that is fitted to measured formation enthalpies.", "The density takes Pu's mass number as 244.", "A label such as Rb1 counts that element's sites, in the structure's order.", "The formation energy is relative to bcc Rb, bcc Ba, Pu's fitted energy and F₂'s fitted energy.", "Our list of phases has no other structure of this formula, so none was compared.", "The moments on plutonium are the spins alone, without the orbital moment, which opposes the spin and is usually as large or larger. The real moments on plutonium, and their order, may be quite different, or they may vanish.", "Plutonium has no stable isotope, so this crystal is radioactive.", "The formation energy isn't corrected for spin–orbit coupling.", "In our tests on NpO₂ and PuO₂, the gap in r²SCAN+U was 0.9 to 1.4 eV too narrow (against the measured gaps in McCleskey et al., J. Appl. Phys. 113, 013515, 2013).", "With spin–orbit coupling a gap in r²SCAN+U is usually too narrow, so it needn't be nearer the real one than the gap without.", "r²SCAN+U can choose the wrong magnetic order, or give one to a crystal that really has none."], "caution": "Some of these results are doubtful; see the notes after them.", "structure": {"cell": {"a": 6.187, "c": 11.705}, "sites": [["Rb", "2a", 0, 0, 0], ["Rb", "2c", 0, 0.5, 0.25], ["Ba", "2b", 0, 0, 0.5], ["Pu", "2d", 0, 0.5, 0.75], ["F", "16j", 0.2063, 0.2811, 0.6369]], "relaxed_in": "r²SCAN+U (U = 1 eV on Pu)", "before_relaxation": {"source": "a calculated one from the Alexandria database", "space_group": "I-4m2", "cell": {"a": 6.251, "c": 11.863}, "sites": [["Rb", "2a", 0, 0, 0], ["Rb", "2c", 0, 0.5, 0.25], ["Ba", "2b", 0, 0, 0.5], ["Pu", "2d", 0, 0.5, 0.75], ["F", "16j", 0.2051, 0.2823, 0.6371]]}}, "values": {"formation_energy_eV_per_atom": -3.726, "energy_above_hull_meV_per_atom": 7, "band_gap_eV": 2.53, "gap_is_direct": false, "least_direct_gap_eV": 2.55, "density_g_per_cm3": 5.22, "volume_Å3_per_atom": 18.67, "magnetic_order": "ferromagnetic", "kind_of_order_is_decided_in_this_method": false, "net_moment_μB_per_formula_unit": 4.0, "band_gap_with_spin_orbit_eV": 2.42, "dimensions_of_bonding": 3, "is_polar": false, "nearest_neighbours_Å": {"Pu–F": 2.28, "Ba–F": 2.69, "Rb–F": 2.78}, "neighbours": {"Rb1": "8 F at 2.78 Å [distorted RbF₈ cube]", "Rb2": "8 F at 2.84 Å [distorted RbF₈ cube]", "Ba": "8 F at 2.69 Å [distorted BaF₈ cube]", "Pu": "8 F at 2.28 Å [PuF₈ cube]", "F": "1 Pu at 2.28 Å, 1 Ba at 2.69 Å and 2 Rb at 2.78 and 2.84 Å"}, "lowest_mixture_of_other_formulas": [{"formula": "Rb2PuF6", "space_group": "P-62m", "share_of_atoms": 0.75, "formation_energy_eV_per_atom": -3.578, "structure_is_by_analogy": true}, {"formula": "BaF2", "space_group": "Fm-3m", "share_of_atoms": 0.25, "formation_energy_eV_per_atom": -4.197, "structure_is_from": "the Materials Project"}], "energy_above_that_mixture_meV_per_atom": 7}, "notes_on_the_results": {"notes": ["The lowest orders that were compared lie within 1 meV per magnetic atom of each other, so in this method the crystal would order only below about 10 K, if at all, unless other pairs of spins couple more strongly.", "Through its 8 F, Ba shares edges with 4 Pu. Through its 8 F, Pu shares edges with 4 Ba. That count leaves out Rb.", "The magnetic order is undecided, since the lowest states are too close to rank with confidence.", "An order of the f orbitals shifts atoms by up to 0.03 Å, which is averaged out in the structure that is given. Before that averaging, Pu has 8 F (4 at 2.27, 2 at 2.28 and 2 at 2.31 Å).", "Occupations of the f shells' natural orbitals, out of 1 for each spin, with U = 1 eV on Pu: Pu, majority 0.99 × 4, 0.15, 0.07 × 2 and minority 0.12, 0.06 × 2, 0.05, 0.04 × 3. These 5f orbitals are found without spin–orbit coupling, which would mix them, so the real states are combinations of them.", "The electrons with a U may settle in several states, and this is the lowest that a search found in this cell. The orbitals with a U have less symmetry than the starting structure, and the atoms were free to follow.", "The band gap is indirect, from Γ to the zone-boundary point k = (0.5, 0, 0.5). Both edges of the gap belong to the majority spin. The least direct gap within one spin lies at a point near k = (0.29, 0.24, 0.07). Here k is in the reciprocal axes of the conventional cell."]}, "run_times": {"relaxation_and_ground_state": ["The learned potential PET-OMat, first guess at the structure, which DFT may not use (12 atoms): 8 s on 4 vCPUs (AMD EPYC).", "r²SCAN+U single point, 9 runs (12 atoms, spin-polarised): from 12 s (3×3×3 k-mesh, light settings) to 44 s (48 k-points) on 4 vCPUs, summing to 3.3 min.", "r²SCAN+U single point, 5 runs (24 atoms, 24 k-points, spin-polarised, light settings): 13 to 93 s each on 16 vCPUs, summing to 3.1 min.", "r²SCAN+U search for the lowest filling of the orbitals, 3 runs (12 atoms, spin-polarised, light settings): from 10 s (12 k-points) to 70 s (16 k-points) on 4 vCPUs (AMD EPYC), summing to 1.9 min.", "r²SCAN+U relaxation (12 atoms, 36 k-points, spin-polarised, 6 steps): 97 s on 4 vCPUs (AMD EPYC).", "r²SCAN+U relaxation, 5 runs (spin-polarised): from 45 s (12 atoms, 200 k-points, 2 steps) to 4.3 min (12 atoms, 180 k-points, 2 steps) on 16 vCPUs, summing to 10 min.", "r²SCAN+U single point with band energies, 2 runs (12 atoms, 200 k-points, spin-polarised): 53 s (bands at 46 k-points) and 65 s (bands at 108 k-points) on 16 vCPUs (Intel Xeon).", "r²SCAN+U single point with band energies (12 atoms, 32 k-points, bands at 15 k-points, spin-polarised): 33 s on 4 vCPUs (AMD EPYC).", "r²SCAN+U+SOC single point with band energies, 2 runs (12 atoms, 32 k-points): 75 s (bands at 15 k-points) and 6.5 min (with a search for the band edges over many further k-points) on 16 vCPUs (Intel Xeon).", "Together these used 6.7 vCPU-hours."]}}